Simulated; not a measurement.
{"material": "amorphous Mo₆₈Ta₂₆Si₆", "nominal_atomic_percent": {"Mo": 68.0, "Si": 6.0, "Ta": 26.0}, "how_its_cells_were_made": "The learned potential PET-MAD-S 1.6 cooled 6 melts of about 100 atoms (starting temperature 2800 to 3400 K) at 30 to 100 K/ps, with its pressure corrected to DFT's, to 45% of their starting temperature, and then to 300 K in a few ps. VASP, in r²SCAN at one k-point, without spin, then relaxed each glass's atoms and volume at 0 K. So fast a quench leaves more disorder than a real glass has, and the composition may really crystallise or unmix.", "cell": "Number 4 of 6. One cell's values scatter about the glass's.", "atoms_in_the_cell": {"Mo": 68, "Si": 6, "Ta": 26}, "structure": {"method": "A learned potential's quench, relaxed in r²SCAN by VASP.", "cubic_cell_side_angstrom": 11.804, "positions_angstrom": {"Mo": [[6.74, 11.12, 9.56], [9.32, 6.27, 5.87], [5.11, 7.44, 11.61], [8.03, 1.96, 9.4], [0.51, 3.06, 1.05], [9.55, 0.1, 10.24], [2.3, 10.46, 7.46], [5.31, 1.23, 1.67], [0.1, 0.6, 0.03], [5.02, 7.11, 5.86], [4.85, 2.92, 6.19], [0.88, 0.61, 9.17], [5.77, 1.06, 7.74], [3.83, 5.3, 7.29], [1.67, 4.7, 8.89], [2.2, 6.54, 4.74], [3.44, 2.79, 8.61], [4.29, 4.69, 10.69], [6.15, 0.76, 4.53], [8.82, 9.48, 8.93], [5.6, 5.56, 1.55], [10.83, 5.49, 8.8], [5.24, 6.64, 8.81], [10.0, 2.12, 5.34], [11.11, 0.82, 2.97], [0.31, 2.95, 7.38], [9.43, 9.42, 6.04], [3.8, 0.09, 9.09], [5.19, 1.8, 10.54], [2.24, 3.93, 5.95], [0.49, 7.69, 9.31], [0.78, 2.16, 4.52], [1.0, 10.5, 1.56], [5.46, 10.56, 11.79], [8.61, 8.76, 3.37], [10.51, 5.31, 0.37], [4.22, 4.96, 4.17], [7.54, 0.65, 0.03], [9.68, 11.21, 1.53], [11.04, 2.91, 10.11], [11.22, 7.58, 4.53], [0.66, 8.99, 6.11], [6.63, 3.21, 0.08], [6.66, 5.1, 6.12], [1.54, 8.52, 3.07], [6.95, 6.41, 3.74], [2.12, 2.48, 10.78], [6.1, 9.48, 4.48], [1.84, 4.06, 3.18], [9.67, 6.14, 3.14], [11.1, 10.09, 3.74], [10.54, 3.52, 2.81], [7.52, 2.3, 6.06], [4.43, 11.5, 5.94], [7.09, 6.01, 10.95], [3.66, 1.94, 4.09], [2.77, 7.07, 10.49], [0.32, 6.01, 2.35], [11.16, 10.31, 8.34], [6.14, 8.54, 1.93], [10.53, 8.32, 1.63], [8.83, 4.4, 10.31], [4.28, 7.63, 3.18], [0.73, 7.81, 0.27], [1.3, 5.08, 11.37], [9.67, 2.27, 0.43], [0.68, 6.18, 6.84], [2.1, 1.19, 2.13]], "Si": [[10.33, 1.39, 8.13], [6.75, 8.45, 9.81], [8.55, 4.16, 4.46], [8.21, 7.1, 1.24], [10.45, 7.79, 7.63], [7.44, 7.86, 5.82]], "Ta": [[8.83, 11.46, 4.48], [3.8, 3.3, 1.28], [8.17, 4.5, 1.64], [6.34, 4.0, 8.73], [4.07, 10.84, 2.92], [4.23, 9.31, 9.72], [2.77, 7.78, 7.72], [6.98, 11.05, 2.33], [9.61, 7.41, 10.54], [1.66, 9.96, 10.31], [8.24, 1.81, 2.76], [3.18, 0.13, 0.01], [3.25, 9.0, 0.81], [9.23, 3.89, 7.41], [8.41, 11.64, 7.34], [7.99, 6.63, 8.23], [11.37, 4.68, 5.04], [5.78, 9.42, 7.41], [6.1, 3.46, 3.43], [2.91, 6.08, 1.54], [1.73, 11.27, 4.45], [8.11, 9.52, 0.09], [10.93, 9.9, 11.1], [3.41, 9.13, 5.26], [2.38, 1.23, 6.69], [11.42, 11.79, 6.16]]}}, "density": {"method": "The volume that VASP's r²SCAN gave after the learned potential's quench.", "known_error": "Against 31 measured amorphous metals it was 3% high on average, and its root-mean-square error in a change was 9%.", "g_per_cm3": 11.5}, "resistivity": {"method": "Calculated by the Kubo–Greenwood formula, in r²SCAN without spin, by our plane-wave PAW DFT code, at 500 eV on a shifted 3×3×3 mesh. The formula's delta function is broadened to a half-width of 0.1 eV at 1/e of its height. The conductivity is averaged over the axes. The structure is VASP's relaxed one, with no thermal motion, so the temperature enters only by the Fermi function. Spin–orbit coupling, localisation beyond the cell, and a real sample's impurities, voids and surfaces are left out.", "known_error": "It narrowly missed our bar on 93 measured amorphous metals with under 40% of Mn, Fe and Co. It was about 10% low on average, and the root-mean-square error of the logarithm was 26% (32% among films), against 53% for one constant. By a split made afterwards, the 71 that are based on transition metals give 21% against 28%, with 83% of clearly different pairs in the right order, where our bar is 85%. All ten that measure over 300 µΩ cm came out at 0.4 to 0.7 of that. Only one of the 93 held nitrogen, and none was a boride or phosphide of an early transition metal.", "cautions": ["Some of these results are doubtful; see the notes after them."], "at_300_k_microohm_cm": 120.0, "at_other_broadenings_microohm_cm": {"0.05 eV": 120.0, "0.2 eV": 118.0, "0.4 eV": 113.0}, "notes_on_the_results": {"cautions": ["In this cell, Bragg reflections are stronger than in most of our glasses, and such partial order can lower the resistivity.", "Among the checked alloys that were calculated at 100 to 200 µΩ cm, one constant did as well as this method (22%), so a small difference from another such alloy may not be real."]}}, "density_of_states": {"method": "Our sums over the same levels, in r²SCAN without spin, by our plane-wave PAW DFT code, each broadened by exp(−x²/s²) with s = 0.15 eV, and counting both spins.", "known_error": "It wasn't checked against measurements. A measured Sommerfeld coefficient is larger than the bare one, by the electrons' coupling to vibrations and spins.", "at_the_fermi_level_per_ev_and_atom": 0.74}, "run_times": ["r²SCAN ground state and Kubo–Greenwood sums in our DFT code (100 atoms): 317 s on 16 vCPUs (AMD EPYC)."]}